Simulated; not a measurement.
{"formula": "Y3MgAl", "space_group": "Cmcm", "property": "magnetic moments under pressure", "method": {"name": "r²SCAN, from cells of slightly less and more volume with the shape and atoms relaxed, at 0 K", "program": "dft", "known_error": "In our tests of r²SCAN on three strongly magnetic metals, the net moment's fall with pressure was within 12% of the measured one in two of them, but three times too small in YFe₂, and in 29 crystals whose d ln m/d ln V was 1 or more, another meta-GGA found no magnetic order in half, and typically differed by a factor of two in the rest."}, "notes": ["The remaining notes are on the crystal's structure and ground state.", "r²SCAN can give a metal moments that are too large, or that the real one lacks, and can choose the wrong order."], "values": {"log_moment_slope_with_log_volume": 0.13, "hydrostatic_bulk_modulus_GPa": 51.9}, "structure": {"cell": {"a": 5.183, "b": 19.954, "c": 5.215}, "sites": [["Y", "4c", 0, 0.0628, 0.25], ["Y", "4c", 0, 0.25, 0.25], ["Y", "4c", 0, 0.4372, 0.25], ["Mg", "4c", 0, 0.8429, 0.25], ["Al", "4c", 0, 0.6591, 0.25]], "relaxed_in": "r²SCAN", "starting_structure": "a calculated one from the Alexandria database"}, "ground_state": {"method": "r²SCAN", "program": "dft", "energy_above_hull_meV_per_atom": 13, "magnetic_order": "antiferromagnetic"}, "notes_on_the_results": {"notes": ["With 2% less and more volume (steps of 0.02 in ln V), and the shape and atoms relaxed, in the same magnetic order, the pressure changes by +1.07 and −1.00 GPa, which is a bulk modulus of 51.9 GPa. Each 1% of volume changes a by 0.31%, b by 0.38% and c by 0.32%.", "The integral of the spin density's size, which is 0.28 μB per atom, changes by −0.26% when squeezed and by +0.25% when stretched, so d ln m/d ln V is 0.13."]}, "run_times": {"this_property": ["r²SCAN relaxation in a fixed cell, 7 runs (20 atoms, 168 k-points, spin-polarised): from 54 s (2 steps) to 2.5 min (3 steps) on 16 vCPUs (Intel Xeon), summing to 12 min."]}}